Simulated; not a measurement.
{"formula": "Si2(CN2)N2", "space_group": "Aea2", "property": "point defect", "of": {"defect": "interstitial H"}, "method": {"name": "HSE06 supercell at one k-point, with the atoms relaxed from where r²SCAN left them after a search in PBEsol, and corrected for its size, with r²SCAN's changes of energy in a larger supercell of 168 atoms", "program": "VASP 6.6.1, with our DFT code for the band gap and the permittivities, and pydefect 0.10.1 for the correction", "known_error": "Hydrogen's levels were 0.09 eV from measured ones on average in eight semiconductors, though in wide gaps it came out deep where a shallow state is also seen; those tests had no larger supercell and no relaxation in the hybrid."}, "notes": ["Charges from +1 to −1 were calculated, in a supercell of 84 atoms whose images lie 10.9 Å apart. There, at one mean-value k-point, away from Γ, VASP relaxed 17 defect structures with PBEsol, and then, with r²SCAN, the best at each charge that the defect held. A relaxation stops, often at its first step in the second functional, once it is predicted to gain under 4 meV more in the first or 8 meV in the second, and that gain is counted. One that runs out of steps may have up to 50 meV left. The size correction (after Kumagai and Oba) uses a static permittivity of 4.9 to 8.8 by axis.", "Only its likeliest places were calculated, so a lower one may have been missed. Only the nearest neighbours are listed, so longer bonds may be left out.", "The remaining notes are on the crystal's structure and ground state.", "The gap in r²SCAN is typically 20 to 30% too narrow, by our tests."], "caution": "Some of these results are doubtful; see the notes after them.", "values": {"host_band_gap_eV": 5.79, "stable_charges": [1, -1], "transition_levels": [{"charges": "+1/-1", "above_valence_band_eV": 2.8, "below_conduction_band_eV": 3.0}]}, "structure": {"cell": {"a": 5.469, "b": 13.925, "c": 4.85}, "sites": [["Si", "8b", 0.0971, 0.2023, 0], ["C", "4a", 0, 0, 0.0489], ["N", "8b", 0.0286, 0.0856, 0.0551], ["N", "8b", 0.1257, 0.2281, 0.6543]], "relaxed_in": "r²SCAN", "starting_structure": "a calculated one from the Materials Project"}, "ground_state": {"method": "r²SCAN", "program": "our DFT code", "energy_above_hull_meV_per_atom": 85, "magnetic_order": "none"}, "notes_on_the_results": {"notes": ["VASP then relaxed the perfect cell and four of the defect's structures in HSE06, on the same lattice. The perfect cell's atoms moved by up to 0.02 Å, which gained 0.03 eV, and the defect's structures were given the same moves beforehand. The valence-band top is the perfect cell's highest level, moved by r²SCAN's step from its k-point to the true top. The gap of 5.79 eV is HSE06's by our DFT code on r²SCAN's structure, plus the 0.02 eV by which relaxing widened it at the cell's k-point.", "With r²SCAN, VASP also relaxed the states that are stable or nearly so in a larger supercell, of 168 atoms whose images lie 13.9 Å apart, and corrected them likewise. That changed their energies by +0.04 eV at +1, +0.01 eV at 0 and +0.01 eV at −1. HSE06 wasn't run in that cell, and its energies at those charges are given the same changes.", "As the Fermi level rises through the gap, the defect's charge goes from +1 to −1. (+1/−1) lies 2.80 eV above the valence-band top and 3.00 eV below the conduction-band bottom. It takes more than one electron at once (negative U), and there the charge 0 lies 0.92 eV higher.", "Counting from the valence-band top, the study from r²SCAN's energies, in HSE06's gap of 5.77 eV on r²SCAN's structure, has (+1/−1) at 2.77 eV.", "At a charge of +1, it has 1 N at 1.03 Å. At a charge of −1, it has 1 C at 1.11 Å.", "The defect's own relaxation in HSE06 gained 0.03 eV at +1, 0.05 eV at 0 and 0.02 eV at −1.", "From H₂ gas at 1000 K and 1 bar, whatever else that would form, H⁺ costs −0.98 eV with the Fermi level at the valence-band top.", "HSE06 often makes so wide a gap too narrow, by a few tenths of an eV or, in the widest, by over 2 eV, so levels may lie further from one edge or both than is given, and one just inside the true gap may be missed."]}, "run_times": {"this_property": ["Our DFT code, r²SCAN single point (14 atoms, 75 k-points): 8 s on 4 vCPUs (AMD EPYC).", "Our DFT code, HSE06 single point with band energies (14 atoms, 36 k-points, bands at 5 k-points): 26 s on 16 vCPUs (AMD EPYC).", "Our DFT code, r²SCAN single point with band energies (14 atoms, 144 k-points, bands at 4 k-points): 12 s on 4 vCPUs (AMD EPYC).", "Our DFT code, r²SCAN DFPT Γ-point phonons, permittivity and Born charges with their ground state (14 atoms, 75 k-points, 75-point k-mesh for the density and further k-points of its own for the field's response): 12 s on 16 vCPUs (AMD EPYC).", "pydefect, finite-size charge corrections, 30 runs: 1 to 3 s each on 4 vCPUs, summing to 67 s.", "Its runs, timed or not, include those on the perfect crystal, and the semilocal search for the defect's structures."]}}